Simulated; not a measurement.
{"formula": "Na2Be2Si3O9", "space_group": "Pnma", "property": "refractive index and optical absorption", "method": {"name": "r²SCAN by independent particles, moved to HSE06's gap, without excitons, local fields, phonons or spin–orbit coupling", "program": "dft", "known_error": "In our tests on 54 crystals with direct gaps over 1.2 eV, it missed the refractive index measured below the gap by 3% on average, while Abbe numbers were about a quarter too high, and absorption near the edge was often only half the measured."}, "notes": ["The onsets share the error of HSE06's gap. In our tests on 19 crystals other than halides to which it gave over 6 eV, HSE06 missed the measured gap, mostly an edge of absorption, by 0.65 eV on average, and was usually too narrow.", "The remaining notes are on the crystal's structure and ground state.", "The gap in r²SCAN is typically 20 to 30% too narrow, by our tests."], "values": {"refractive_index_at_long_wavelengths": 1.53, "electronic_permittivity": 2.33, "refractive_index_at_589_nm": 1.54, "refractive_index_at_589_nm_by_polarisation": {"along a": 1.53, "along b": 1.55, "along c": 1.53}, "birefringence_at_long_wavelengths": 0.019, "birefringence_at_589_nm": 0.02, "abbe_number": 80, "onset_of_direct_absorption_at_1_per_μm_eV": 7.54, "onset_above_band_gap_eV": 1.12, "onset_of_direct_absorption_at_10_per_μm_eV": 8.35, "direct_absorption_at_589_nm_per_μm": 0, "efficiency_of_an_ideal_solar_cell_0.5_μm_thick_by_direct_absorption_percent": 0.0}, "structure": {"cell": {"a": 11.758, "b": 9.42, "c": 6.812}, "sites": [["Na", "8d", 0.1509, 0.0306, 0.1536], ["Be", "8d", 0.0697, 0.0591, 0.5945], ["Si", "4c", 0.0037, 0.25, 0.9007], ["Si", "4c", 0.2541, 0.25, 0.4741], ["Si", "4c", 0.4375, 0.25, 0.1701], ["O", "4c", 0.0261, 0.25, 0.1416], ["O", "4c", 0.3066, 0.25, 0.2488], ["O", "4c", 0.3639, 0.25, 0.6232], ["O", "8d", 0.0406, 0.6092, 0.545], ["O", "8d", 0.0534, 0.1034, 0.8184], ["O", "8d", 0.1875, 0.1031, 0.498]], "relaxed_in": "r²SCAN", "starting_structure": "a calculated one from the Materials Project"}, "ground_state": {"method": "r²SCAN", "program": "dft", "energy_above_hull_meV_per_atom": 5, "magnetic_order": "none"}, "notes_on_the_results": {"notes": ["Every transition is moved up by 1.10 eV, which makes the least direct gap 6.42 eV, as in HSE06. That is also its band gap.", "The transition across r²SCAN's least direct gap, at Γ, is weak: its Kane energy 2|p|²/m is 0.06 eV, as a mean over polarisations (0.00 along a, 0.18 along b and 0.00 along c). The first transition at that point whose mean Kane energy is 1 eV or more lies 1.16 eV higher.", "Direct absorption that is under 1 per μm, but can still matter in a thick piece, begins at the least direct gap of 6.42 eV.", "Some polarisation reaches 1 per μm at 7.42 eV, and at 7.56 eV all of them do, a spread of 0.15 eV. By axis, it is first reached at 7.42 eV along a, 7.56 eV along b and 7.56 eV along c."]}, "run_times": {"this_property": ["HSE06 single point with band energies (64 atoms, 12 k-points, bands at 6 k-points): 38 s on 32 vCPUs (AMD EPYC).", "r²SCAN single point with independent-particle optics (64 atoms, 24 k-points, 347 bands, k·p interpolation between the k-points): 82 s on 16 vCPUs (AMD EPYC).", "r²SCAN single point with independent-particle optics (64 atoms, 24 k-points, 1 k-point for the optics, 111 empty bands): 36 s on 16 vCPUs (AMD EPYC).", "Together these used 52 vCPU-minutes."]}}